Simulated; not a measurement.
{"formula": "Ag5Au4Sn", "space_group": "P-1", "property": "Mössbauer parameters", "of": {"nucleus": "197Au"}, "method": {"name": "r²SCAN", "program": "dft", "known_error": "Those of linear gold(I) were 11 to 38% too small, and those of square-planar gold(III) up to 1.9 mm/s off, most of all where the measured one is near zero."}, "notes": ["Spin–orbit coupling is left out, which can move the gradients at and beside Au and Sn. In our tests it moved some heavy elements' by next to nothing, and Bi's in Bi₂Se₃ by over half."], "values": {"sites": {"Au1": {"isomer_shift_mm_per_s": null, "quadrupole_splitting_mm_per_s": 0.43, "Vzz_1e21_V_per_m2": 3.86, "asymmetry": 0.6, "Vzz_axis": "at 32° to its shortest bond (to Ag)"}, "Au2": {"isomer_shift_mm_per_s": null, "quadrupole_splitting_mm_per_s": 0.47, "Vzz_1e21_V_per_m2": 4.36, "asymmetry": 0.21, "Vzz_axis": "at 57° to its shortest bond (to Ag)"}}}, "structure": {"cell": {"a": 5.037, "b": 5.89, "c": 6.592, "alpha": 76.32, "beta": 75.1, "gamma": 74.74}, "sites": [["Ag", "1a", 0, 0, 0], ["Ag", "2i", 0.2046, 0.2958, 0.5957], ["Ag", "2i", 0.4038, 0.0965, 0.2024], ["Au", "2i", 0.1985, 0.8012, 0.599], ["Au", "2i", 0.3946, 0.606, 0.203], ["Sn", "1c", 0, 0.5, 0]], "relaxed_in": "r²SCAN", "starting_structure": "a calculated one from the Alexandria database"}, "ground_state": {"method": "r²SCAN", "program": "dft", "energy_above_hull_meV_per_atom": 30, "magnetic_order": "none"}, "notes_on_the_results": {"notes": ["The parameters are for atoms at rest. Velocities are for the γ ray of 77.3 keV. The splitting has the sign of eQVzz, for the ground level's tabulated quadrupole moment Q of +547 mb (Stone, IAEA, INDC(NDS)-0833, 2021). A site's number counts its element's sites in the structure's order.", "At Au1 the isomer shift comes out as +0.81 mm/s.", "At Au2 the isomer shift comes out as +1.07 mm/s.", "By Löwdin's projections in the DFT code, Au1's d orbitals hold 9.78 electrons, and dxy + dx²−y² − (dxz + dyz)/2 − dz² is +0.01, with z along the axis of Vzz; Au2's d orbitals hold 9.77 electrons, and dxy + dx²−y² − (dxz + dyz)/2 − dz² is +0.02, with z along the axis of Vzz. These counts move charge from anions to cations, so they compare only between sites with like neighbours, and to about 0.03 electron. A positive imbalance makes Vzz more positive, but uneven p orbitals, which aren't counted, often outweigh it.", "The isomer shift is against a source in Pt, from the density at the nucleus by a straight line that is fitted to the measured shifts of 12 sites. It misses those by nearly a fifth of their range, so the shift isn't given as a value."]}, "run_times": {"this_property": ["r²SCAN single point with electric field gradients (10 atoms, 2,244 k-points): 2.8 min on 16 vCPUs (Intel Xeon).", "r²SCAN single point with electric field gradients on a coarser k-mesh as a check (10 atoms, 1,170 k-points): 86 s on 16 vCPUs (Intel Xeon).", "r²SCAN single point (10 atoms, 560 k-points): 35 s on 16 vCPUs (AMD EPYC).", "Together these used 77 vCPU-minutes."]}}